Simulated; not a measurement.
{"subject": "A step of wet etching: the Ge–N bond of Ge(OH)₃–NH₂, attacked in water by HCl, with 3 further water molecules", "context": "The cluster is a free molecule that stands for one site of the oxidised surface of a nitride of Ge, with no lattice to hold it. The etchant is met in hydrochloric acid and the SC-2 clean. Clusters and etchants are crossed systematically, so this needn't be a workable etch, and one step's rate isn't a film's etch rate.", "cluster_smiles": "[OH][Ge:1]([OH])([OH])[NH2:2]", "etchant_smiles": "[ClH:3]", "numbered_atoms": "1 is the centre, 2 leaves it, and 3 or an atom like it attacks. Protons on N, O, S and halogens are free to move, so the names are of the starting forms.", "total_charge": 0, "method": {"search": "A learned potential (OrbMol-v2), with a correction for the solvent that we fitted to DFT, searched at random for the complexes, intermediates and saddles, with protons passing directly or by way of the other molecules. It kept only paths on which the named etchant breaks the named bond, though a water may bind the centre too, and which leave the cluster's other bonds whole. So an attack by another of the molecules, on another bond or on a capping group may be faster. Most of that search ran on a quicker network that we taught to copy the potential, which then refined the lowest. All structures are closed shells, so no path by way of radicals, or of the solid's own electrons and holes, was searched.", "structures_and_vibrations": "B3LYP-D4 in PySCF, in a C-PCM continuum of water with SMD's radii (but at least 2 Å for metals), then converged the lowest candidates, followed each saddle downhill to both its ends by relaxations in short steps, and gave the vibrations, by differences of its forces. Its basis is def2-SVP on H to F, and def2-TZVP on heavier atoms without the main groups' f functions, with diffuse functions on N, chalcogens and halogens. Every structure, vibration and energy here is from DFT or beyond. ", "energies": "Final energies are single points by PySCF, in the def2-TZVPD basis with density fitting, in SMD's continuum of water at 25 °C, with SMD18's radii for Br and I and at least 2 Å for each metal. Elements past Kr have def2's scalar-relativistic core potentials, and there is no other relativity, no spin–orbit coupling and no counterpoise correction. The second continuum is C-PCM, with 1.2 times the van der Waals radii (1.32 Å for H, and at least 2.4 Å for metals) and no surface tensions. The values in a vacuum are on the same structures. There most ions with two or more negative charges don't bind their last electrons, which only the basis holds in. CCSD(T) is a composite estimate of its basis limit in a vacuum, with ωB97M-V's solvation energy added: Hartree–Fock in quadruple zeta, MP2's correlation extrapolated from triple and quadruple zeta (both by PySCF), and Psi4's DLPNO-CCSD(T) less its local MP2 in triple zeta, with its normal cut-offs, but for a tight one on pairs and looser ones on triples. The bases are jun-cc-pV(n+d)Z for H, B to F and Al to Cl, cc-pwCVnZ for the d block, and aug-cc-pwCVnZ less its highest diffuse shell for the heavier p block, with core potentials from Cu on. The d block's outer cores and the heavier p block's d shells are correlated, and other cores are frozen. On 14 small reactions of ours, the local approximation was 0.014 eV (0.6% of their mean size) from canonical CCSD(T) on average, and at most 0.04 eV (3%), and bound every complex a little too weakly.", "charges_and_bond_orders": "Charges, Wiberg's bond orders (both in intrinsic atomic orbitals) and frontier levels are ωB97M-V's in SMD. Atoms are numbered by their lines in that point's own structure, and angles are in degrees.", "free_energies": "A free energy adds to each method's energy the zero-point and thermal terms of a rigid rotor and harmonic oscillator, with Grimme's free-rotor entropy for soft modes, at 1 mol/L. Each state is the lowest arrangement that was found for it, with no symmetry number or entropy of conformers, so values are for one bond. Changes of conformer and of hydrogen bonds, the moves of protons away from an intermediate's centre or within the reactants' and products' complexes, and a metal's uptake of water are all taken to be fast.", "barriers_and_rates": "The barrier is the largest rise in free energy along the path, from the separate reactants, their complex, or any intermediate that is reached before that rise's top. B3LYP-D4, with estimated thermal terms, judges which minima off the path are so reached. But where such a minimum seemed deep enough to raise the barrier, and its way in lay within about 30 kJ/mol of that top, ωB97M-V at 25 °C settles it for all methods. Every method's barrier is along the path that is lowest by ωB97M-V, which needn't be its own lowest. Rates are Eyring's, with no tunnelling or recrossing. The continuum is that of pure water at 25 °C at every temperature, which is a rough stand-in for a hot or concentrated bath, and its own entropy is counted in the energy. Bringing molecules together costs a gas's entropy here, so a barrier from the separate reactants probably grows too fast with temperature, by roughly 15 kJ/mol in 100 K, and these rates give no reliable activation energy."}, "known_errors": "These calculations missed their check against measurements, in every method. On 31 measured rates of molecules in water, ωB97M-V's barriers are 13 kJ/mol (17%) off on average, which is over a hundredfold in rate. It orders 49 of 53 clearly different pairs of molecules' rates rightly, but its differences are about as far off as the measured ones are large. Against 19 etch rates of Si, Ge and their compounds, each taken as one site's barrier, it's 27 kJ/mol (30%) off, and orders only 16 of 21 clear pairs rightly, so it doesn't predict selectivities. Its 22 activation energies are 30 kJ/mol (51%) too low on average. No molecule tested an oxidation, fluoride's attack on Si, or any bond of Si or Ge but Si–O, and nothing tested HfO₂, ZrO₂, a low-k film or any III–V compound but AlN. In our own tests, three new searches in place of the one, with an earlier and less thorough way of following them up, moved 102 barriers by 4 kJ/mol (6%) on average, 13 of them by over 10, and by at most 26. Converging and vibrating the structures again in a triple-zeta basis on every atom moved 21 smaller cases' barriers by 1.2 kJ/mol (1.4%) on average, and by at most 4. The forces leave out the grid's response. Adding it, on a finer grid, moved 34 structures' free energies by 0.3 kJ/mol on average (0.4% of a typical barrier), and by at most 3.", "separate_reactants": {"about": "The zero of every level is the cluster alone at 1 mol/L, and the etchant together with its waters at 1 mol/L, each in the continuum. That leaves out the coming together of Cl⁻ and H₃O⁺ from a dilute bath, whose free energy is +22 kJ/mol by ωB97M-V at 1 mol/L, from three waters round each.", "cluster": {"centre": "Ge2", "centre's_charge": 1.74, "centre's_neighbours": [{"atoms": "Ge2–N1", "group": "NH₂, which leaves", "length_ang": 1.811, "bond_order": 0.89, "charge": -0.99, "hydrogen_bonds_accepted": 0}, {"atoms": "Ge2–O3", "group": "OH", "length_ang": 1.789, "bond_order": 0.74, "charge": -0.89, "hydrogen_bonds_accepted": 0, "angle_from_the_leaving_atom": 114}, {"atoms": "Ge2–O4", "group": "OH", "length_ang": 1.787, "bond_order": 0.76, "charge": -0.88, "hydrogen_bonds_accepted": 0, "angle_from_the_leaving_atom": 105}, {"atoms": "Ge2–O5", "group": "OH", "length_ang": 1.788, "bond_order": 0.75, "charge": -0.88, "hydrogen_bonds_accepted": 0, "angle_from_the_leaving_atom": 112}], "highest_filled_eV": -10.441, "lowest_empty_eV": 0.581}, "etchant_with_its_waters": {"molecules": "Cl⁻ + H₃O⁺ + 2 H₂O", "highest_filled_eV": -9.665}}, "mechanism": "associative: the centre takes a new group, and the bond breaks afterwards", "lowest_path_found": [{"point": "the reactants' complex", "molecules": "GeH₆NO₃⁺ + Cl⁻ + 3 H₂O", "free_energy_at_25_C_kJ_per_mol": {"ωB97M-V": -29.2, "PBE0-D3(BJ)": -33.6, "r²SCAN-D4": -32.0, "LC-ωPBE-D3(BJ)": -28.9, "ωB97M-V in C-PCM": -30.8}, "energy_without_thermal_terms_by_ωB97M-V_kJ_per_mol": -91.9, "centre": "Ge2", "centre's_charge": 1.78, "centre's_neighbours": [{"atoms": "Ge2–N5", "group": "NH₃, which leaves", "length_ang": 1.945, "bond_order": 0.57, "charge": -0.76, "hydrogen_bonds_accepted": 0}, {"atoms": "Ge2–O1", "group": "OH", "length_ang": 1.762, "bond_order": 0.82, "charge": -0.85, "hydrogen_bonds_accepted": 0, "angle_from_the_leaving_atom": 108}, {"atoms": "Ge2–O3", "group": "OH", "length_ang": 1.752, "bond_order": 0.84, "charge": -0.89, "hydrogen_bonds_accepted": 0, "angle_from_the_leaving_atom": 106}, {"atoms": "Ge2–O4", "group": "OH", "length_ang": 1.749, "bond_order": 0.85, "charge": -0.88, "hydrogen_bonds_accepted": 0, "angle_from_the_leaving_atom": 107}]}, {"point": "saddle 1", "what": "Between the two ends of its descents, Ge2–Cl6 forms.", "unstable_mode_per_cm": "89i", "that_mode_mostly_changes": ["Ge2–Cl6"], "free_energy_at_25_C_kJ_per_mol": {"ωB97M-V": -21.3, "PBE0-D3(BJ)": -18.2, "r²SCAN-D4": -22.9, "LC-ωPBE-D3(BJ)": -15.6, "ωB97M-V in C-PCM": -27.5}, "energy_without_thermal_terms_by_ωB97M-V_kJ_per_mol": -86.6, "centre": "Ge2", "centre's_charge": 1.7, "centre's_neighbours": [{"atoms": "Ge2–N5", "group": "NH₃, which leaves", "length_ang": 1.968, "bond_order": 0.55, "charge": -0.75, "hydrogen_bonds_accepted": 0}, {"atoms": "Ge2–O1", "group": "OH", "length_ang": 1.774, "bond_order": 0.8, "charge": -0.85, "hydrogen_bonds_accepted": 0, "angle_from_the_leaving_atom": 94}, {"atoms": "Ge2–O3", "group": "OH", "length_ang": 1.77, "bond_order": 0.79, "charge": -0.85, "hydrogen_bonds_accepted": 1, "angle_from_the_leaving_atom": 98}, {"atoms": "Ge2–O4", "group": "OH", "length_ang": 1.76, "bond_order": 0.83, "charge": -0.87, "hydrogen_bonds_accepted": 0, "angle_from_the_leaving_atom": 96}, {"atoms": "Ge2–Cl6", "group": "Cl", "length_ang": 2.939, "bond_order": 0.21, "charge": -0.7, "hydrogen_bonds_accepted": 2, "angle_from_the_leaving_atom": 172}]}, {"point": "intermediate 1", "what": "an adduct", "molecules": "GeH₆NO₃Cl + 3 H₂O", "free_energy_at_25_C_kJ_per_mol": {"ωB97M-V": -39.5, "PBE0-D3(BJ)": -36.8, "r²SCAN-D4": -39.3, "LC-ωPBE-D3(BJ)": -35.8, "ωB97M-V in C-PCM": -47.3}, "energy_without_thermal_terms_by_ωB97M-V_kJ_per_mol": -103.4, "centre": "Ge2", "centre's_charge": 1.6, "centre's_neighbours": [{"atoms": "Ge2–N5", "group": "NH₃, which leaves", "length_ang": 2.005, "bond_order": 0.5, "charge": -0.75, "hydrogen_bonds_accepted": 0}, {"atoms": "Ge2–O1", "group": "OH", "length_ang": 1.801, "bond_order": 0.72, "charge": -0.84, "hydrogen_bonds_accepted": 1, "angle_from_the_leaving_atom": 89}, {"atoms": "Ge2–O3", "group": "OH", "length_ang": 1.807, "bond_order": 0.71, "charge": -0.84, "hydrogen_bonds_accepted": 1, "angle_from_the_leaving_atom": 89}, {"atoms": "Ge2–O4", "group": "OH", "length_ang": 1.797, "bond_order": 0.75, "charge": -0.87, "hydrogen_bonds_accepted": 0, "angle_from_the_leaving_atom": 88}, {"atoms": "Ge2–Cl6", "group": "Cl", "length_ang": 2.382, "bond_order": 0.58, "charge": -0.53, "hydrogen_bonds_accepted": 0, "angle_from_the_leaving_atom": 180}]}, {"point": "saddle 2", "what": "Between the two ends of its descents, Ge2–N5 breaks.", "unstable_mode_per_cm": "140i", "that_mode_mostly_changes": ["Ge2–N5"], "free_energy_at_25_C_kJ_per_mol": {"ωB97M-V": -8.0, "PBE0-D3(BJ)": -2.7, "r²SCAN-D4": -5.8, "LC-ωPBE-D3(BJ)": -2.8, "ωB97M-V in C-PCM": -12.4}, "energy_without_thermal_terms_by_ωB97M-V_kJ_per_mol": -55.9, "centre": "Ge2", "centre's_charge": 1.6, "centre's_neighbours": [{"atoms": "Ge2–N5", "group": "NH₃, which leaves", "length_ang": 2.853, "bond_order": 0.1, "charge": -0.84, "hydrogen_bonds_accepted": 0}, {"atoms": "Ge2–O1", "group": "OH", "length_ang": 1.781, "bond_order": 0.77, "charge": -0.87, "hydrogen_bonds_accepted": 0, "angle_from_the_leaving_atom": 74}, {"atoms": "Ge2–O3", "group": "OH", "length_ang": 1.776, "bond_order": 0.76, "charge": -0.85, "hydrogen_bonds_accepted": 1, "angle_from_the_leaving_atom": 80}, {"atoms": "Ge2–O4", "group": "OH", "length_ang": 1.761, "bond_order": 0.82, "charge": -0.88, "hydrogen_bonds_accepted": 0, "angle_from_the_leaving_atom": 82}, {"atoms": "Ge2–Cl6", "group": "Cl", "length_ang": 2.198, "bond_order": 0.8, "charge": -0.39, "hydrogen_bonds_accepted": 0, "angle_from_the_leaving_atom": 173}], "other_imaginary_modes_counted_as_real_per_cm": ["12i"]}, {"point": "the products' complex", "molecules": "GeH₄O₄Cl⁻ + NH₄⁺ + 2 H₂O", "free_energy_at_25_C_kJ_per_mol": {"ωB97M-V": -49.7, "PBE0-D3(BJ)": -45.0, "r²SCAN-D4": -51.7, "LC-ωPBE-D3(BJ)": -45.8, "ωB97M-V in C-PCM": -58.7}, "energy_without_thermal_terms_by_ωB97M-V_kJ_per_mol": -109.3, "centre": "Ge2", "centre's_charge": 1.64, "centre's_neighbours": [{"atoms": "Ge2–N5", "group": "NH₄, which leaves", "length_ang": 3.829, "bond_order": 0, "charge": -0.62, "hydrogen_bonds_accepted": 0}, {"atoms": "Ge2–O1", "group": "OH", "length_ang": 1.794, "bond_order": 0.74, "charge": -0.87, "hydrogen_bonds_accepted": 0}, {"atoms": "Ge2–O3", "group": "OH", "length_ang": 1.809, "bond_order": 0.7, "charge": -0.84, "hydrogen_bonds_accepted": 1}, {"atoms": "Ge2–O4", "group": "OH", "length_ang": 1.796, "bond_order": 0.75, "charge": -0.87, "hydrogen_bonds_accepted": 0}, {"atoms": "Ge2–Cl6", "group": "Cl", "length_ang": 2.541, "bond_order": 0.43, "charge": -0.63, "hydrogen_bonds_accepted": 0}, {"atoms": "Ge2–O9", "group": "OH", "length_ang": 1.845, "bond_order": 0.61, "charge": -0.83, "hydrogen_bonds_accepted": 2}]}], "barrier": {"at_25_C_kJ_per_mol": {"ωB97M-V": 37.1, "PBE0-D3(BJ)": 37.6, "r²SCAN-D4": 43.3, "LC-ωPBE-D3(BJ)": 38.5, "ωB97M-V in C-PCM": 36.4}, "range_over_the_methods_kJ_per_mol": 6.9, "that_range_as_percent_of_ωB97M-V's_barrier": 19, "by_ωB97M-V_it_runs": "from intermediate 2, a side well that is reached more easily than that top, to saddle 2", "its_parts_by_ωB97M-V_kJ_per_mol": {"energy_in_a_vacuum": 34.1, "the_continuum": 23.2, "zero_point_energy": -12.5, "thermal_enthalpy": 4.8, "minus_T_times_entropy": -12.6}, "the_same_rise_by_the_structures'_B3LYP-D4_kJ_per_mol": 32.7}, "rates": [{"celsius": 25, "barrier_by_ωB97M-V_kJ_per_mol": 37.1, "log10_of_the_rate_per_second_with_1_mol_per_L_of_etchant_with_its_parts_together": {"ωB97M-V": 6.3, "PBE0-D3(BJ)": 6.2, "r²SCAN-D4": 5.2, "LC-ωPBE-D3(BJ)": 6.1, "ωB97M-V in C-PCM": 6.4}}, {"celsius": 80, "barrier_by_ωB97M-V_kJ_per_mol": 35.4, "log10_of_the_rate_per_second_with_1_mol_per_L_of_etchant_with_its_parts_together": {"ωB97M-V": 7.6, "PBE0-D3(BJ)": 7.6, "r²SCAN-D4": 6.7, "LC-ωPBE-D3(BJ)": 7.4, "ωB97M-V in C-PCM": 7.7}}], "other_minima": [{"point": "intermediate 2", "what": "an adduct", "molecules": "GeH₈NO₄⁺ + Cl⁻ + 2 H₂O", "free_energy_at_25_C_kJ_per_mol": {"ωB97M-V": -45.1, "PBE0-D3(BJ)": -40.3, "r²SCAN-D4": -49.1, "LC-ωPBE-D3(BJ)": -41.3, "ωB97M-V in C-PCM": -48.8}, "energy_without_thermal_terms_by_ωB97M-V_kJ_per_mol": -113.2, "centre": "Ge2", "centre's_charge": 1.72, "centre's_neighbours": [{"atoms": "Ge2–N5", "group": "NH₃, which leaves", "length_ang": 2.021, "bond_order": 0.49, "charge": -0.74, "hydrogen_bonds_accepted": 0}, {"atoms": "Ge2–O1", "group": "OH", "length_ang": 1.792, "bond_order": 0.74, "charge": -0.88, "hydrogen_bonds_accepted": 0, "angle_from_the_leaving_atom": 88}, {"atoms": "Ge2–O3", "group": "OH", "length_ang": 1.783, "bond_order": 0.77, "charge": -0.89, "hydrogen_bonds_accepted": 0, "angle_from_the_leaving_atom": 89}, {"atoms": "Ge2–O4", "group": "OH", "length_ang": 1.792, "bond_order": 0.74, "charge": -0.88, "hydrogen_bonds_accepted": 0, "angle_from_the_leaving_atom": 88}, {"atoms": "Ge2–O9", "group": "OH₂", "length_ang": 2.015, "bond_order": 0.42, "charge": -0.7, "hydrogen_bonds_accepted": 0, "angle_from_the_leaving_atom": 177}]}], "ways_into_side_wells": [{"from": "the reactants' complex", "to": "intermediate 2", "point": "saddle 3", "what": "Between the two ends of its descents, Ge2–O9 forms.", "unstable_mode_per_cm": "104i", "that_mode_mostly_changes": ["Ge2–O9"], "free_energy_at_25_C_kJ_per_mol": {"ωB97M-V": -20.0, "PBE0-D3(BJ)": -18.5, "r²SCAN-D4": -21.6, "LC-ωPBE-D3(BJ)": -15.9, "ωB97M-V in C-PCM": -26.0}, "energy_without_thermal_terms_by_ωB97M-V_kJ_per_mol": -85.1, "centre": "Ge2", "centre's_charge": 1.75, "centre's_neighbours": [{"atoms": "Ge2–N5", "group": "NH₃, which leaves", "length_ang": 1.94, "bond_order": 0.6, "charge": -0.74, "hydrogen_bonds_accepted": 0}, {"atoms": "Ge2–O1", "group": "OH", "length_ang": 1.759, "bond_order": 0.82, "charge": -0.87, "hydrogen_bonds_accepted": 0, "angle_from_the_leaving_atom": 100}, {"atoms": "Ge2–O3", "group": "OH", "length_ang": 1.756, "bond_order": 0.83, "charge": -0.88, "hydrogen_bonds_accepted": 0, "angle_from_the_leaving_atom": 100}, {"atoms": "Ge2–O4", "group": "OH", "length_ang": 1.769, "bond_order": 0.8, "charge": -0.87, "hydrogen_bonds_accepted": 0, "angle_from_the_leaving_atom": 100}, {"atoms": "Ge2–O9", "group": "OH₂", "length_ang": 2.933, "bond_order": 0.07, "charge": -0.79, "hydrogen_bonds_accepted": 1, "angle_from_the_leaving_atom": 166}]}], "net_reaction": {"about": "That bond's reaction with the neutral reagent, between separate molecules in the continuum with no explicit water, each at 1 mol/L but for water, which is pure. Against eight measured equilibria, ωB97M-V's net reactions are 28 kJ/mol (109%) too favourable for the four in which HF replaces a borate's OH, and 6 (47%) off on average for the rest.", "smiles": "Cl + [NH2][Ge]([OH])([OH])[OH] >> N + [OH][Ge]([OH])([OH])[Cl]", "free_energy_at_25_C_kJ_per_mol": {"ωB97M-V": -48.6, "PBE0-D3(BJ)": -52.4, "r²SCAN-D4": -53.7, "LC-ωPBE-D3(BJ)": -45.0, "CCSD(T)": -46.3, "ωB97M-V in C-PCM": -48.3}, "energy_without_thermal_terms_by_ωB97M-V_kJ_per_mol": -53.0}, "other_saddles_or_held_points": {"about": "These are the structures' own B3LYP-D4 energies, with no thermal terms, above the reactants' complex. None is on the paths above.", "list": [{"between": ["intermediate 1", "an adduct"], "is_a_saddle": true, "energy_kJ_per_mol": 44.1, "changing_bonds_ang": ["Ge–O 2.76"]}, {"between": ["the products' complex", "an adduct"], "is_a_saddle": true, "energy_kJ_per_mol": 71.1, "changing_bonds_ang": ["Ge–N 2.88"]}]}, "starts_in_the_search": 9444, "series": ["M(OH)₃–NH₂, in which what changes is the element M", "Ge(OH)₃–NH₂ with each etchant"], "structures_ang": {"the separate cluster": ["N 1.424 -0.916 0.317", "Ge -0.066 0.058 -0.017", "O 0.230 1.814 -0.179", "O -1.159 -0.282 1.355", "O -0.819 -0.383 -1.578", "H 1.826 -0.744 1.240", "H 2.152 -0.806 -0.391", "H -0.555 2.298 -0.485", "H -1.952 0.279 1.347", "H -1.082 -1.317 -1.610"], "the reactants' complex": ["O 2.562 0.550 -2.507", "Ge 1.349 0.180 -1.284", "O -0.198 -0.196 -2.016", "O 1.453 1.488 -0.128", "N 1.920 -1.431 -0.355", "Cl -0.082 -2.086 2.011", "O -0.082 1.088 1.992", "O -2.602 1.595 0.882", "O -2.007 -0.910 -0.221", "H 2.488 -0.005 -3.302", "H -0.895 -0.472 -1.341", "H 0.869 1.350 0.681", "H 1.946 -2.238 -0.993", "H 2.863 -1.316 0.038", "H -1.479 -1.338 0.491", "H -0.087 0.108 2.094", "H -0.988 1.307 1.680", "H -3.387 1.737 1.434", "H -2.612 2.318 0.235", "H 1.270 -1.672 0.438", "H -2.301 -0.057 0.170"], "saddle 1": ["O 2.214 1.392 0.301", "Ge 1.046 0.061 0.411", "O 0.164 -0.463 -1.031", "O 0.339 -0.370 1.965", "N 2.419 -1.348 0.400", "Cl -0.688 2.433 0.476", "O -2.342 -1.558 -0.442", "O -2.337 0.052 1.813", "O -0.700 1.593 -2.527", "H 1.726 2.236 0.332", "H -0.109 0.278 -1.642", "H -0.647 -0.221 1.997", "H 3.021 -1.297 1.232", "H 1.990 -2.281 0.389", "H 3.027 -1.279 -0.425", "H -2.258 -2.503 -0.245", "H -0.784 2.137 -1.712", "H -1.435 -1.267 -0.689", "H -2.467 -0.551 1.042", "H -0.009 2.030 -3.050", "H -2.170 0.925 1.404"], "intermediate 1": ["O 0.036 -0.753 1.809", "Ge -1.332 0.053 0.959", "O -1.053 1.580 0.035", "O -2.949 -0.730 0.922", "N -0.862 -0.983 -0.693", "Cl -1.894 1.292 2.914", "O 1.438 2.152 -1.025", "O 1.834 -0.439 -1.720", "O 2.327 -1.883 0.632", "H 0.120 -0.443 2.725", "H -1.285 2.352 0.577", "H -3.498 -0.431 1.665", "H -0.913 -1.991 -0.512", "H -1.526 -0.781 -1.446", "H 0.090 -0.784 -1.057", "H 0.536 1.993 -0.660", "H 1.542 -1.529 1.101", "H 1.313 2.792 -1.742", "H 2.010 -0.572 -2.663", "H 2.281 -1.437 -0.239", "H 1.787 0.541 -1.580"], "saddle 2": ["O -2.734 0.013 -0.089", "Ge -1.391 0.857 0.721", "O -0.112 1.494 -0.333", "O -0.800 0.186 2.238", "N -0.312 -1.579 -0.299", "Cl -2.474 2.640 1.413", "O 1.694 -0.813 2.276", "O -0.509 0.886 -2.923", "O 2.463 0.629 0.100", "H -2.354 -0.823 -0.419", "H -0.273 1.265 -1.292", "H 0.107 -0.230 2.192", "H 0.663 -1.294 -0.197", "H -0.422 -1.884 -1.269", "H 1.564 1.006 -0.063", "H 2.084 -0.341 1.497", "H 1.746 -1.755 2.055", "H -1.453 0.718 -3.071", "H -0.078 0.041 -3.129", "H 3.026 1.391 0.305", "H -0.435 -2.409 0.286"], "the products' complex": ["O -1.597 0.243 0.544", "Ge -0.415 1.373 -0.194", "O 0.242 1.001 -1.838", "O -0.085 2.994 0.507", "N 0.852 -2.209 0.273", "Cl -2.384 2.444 -1.391", "O 0.276 -1.712 -2.432", "O 0.553 0.089 3.411", "O 0.957 0.536 0.712", "H -2.490 0.449 0.226", "H -0.310 1.431 -2.513", "H -0.713 3.641 0.145", "H 0.093 -2.639 0.812", "H 0.616 -2.216 -0.748", "H 0.962 -1.203 0.550", "H 0.232 -0.738 -2.278", "H 0.687 0.274 2.452", "H 1.721 -2.725 0.442", "H -0.614 -1.960 -2.725", "H 1.822 0.940 0.542", "H -0.406 -0.010 3.504"], "intermediate 2": ["O 0.617 -1.136 2.037", "Ge 1.032 -0.429 0.444", "O 0.306 -1.112 -1.034", "O 2.268 0.862 0.311", "N 2.517 -1.791 0.287", "Cl -2.377 -0.066 -2.425", "O -2.821 -0.030 0.667", "O -0.724 2.406 -1.467", "O -0.397 0.968 0.698", "H -0.066 -0.630 2.504", "H -0.525 -0.692 -1.354", "H 1.892 1.750 0.413", "H 3.021 -1.695 -0.601", "H 3.204 -1.692 1.042", "H 2.152 -2.749 0.329", "H -2.837 -0.133 -0.317", "H -0.475 1.605 -0.084", "H -2.881 -0.933 1.017", "H -1.280 3.192 -1.353", "H -1.321 0.569 0.794", "H -1.305 1.737 -1.906"], "saddle 3": ["O 1.080 0.565 -1.476", "Ge 0.312 1.456 -0.168", "O -1.346 1.032 0.224", "O 1.348 1.978 1.169", "N 0.026 3.160 -1.049", "Cl 2.054 -2.324 -0.964", "O -0.967 -3.142 -0.697", "O -1.554 -1.416 1.299", "O 1.130 -0.731 1.608", "H -2.302 -1.702 1.845", "H -1.463 0.130 0.633", "H 1.548 1.163 1.677", "H -0.583 3.058 -1.872", "H -0.419 3.839 -0.418", "H 0.913 3.571 -1.370", "H -0.017 -2.918 -0.846", "H -1.409 -2.915 -1.530", "H -1.442 -2.095 0.581", "H 0.205 -1.044 1.708", "H 1.509 -1.308 0.908", "H 1.377 -0.359 -1.262"]}, "run_times": ["search by a learned potential (OrbMol-v2) plus a model of solvation, 4 runs (11 to 21 atoms): 124 to 1,222 s each on 16 vCPUs (AMD EPYC, Intel Xeon).", "convergence of saddles, with the descents to their ends, by B3LYP-D4 in C-PCM water, in PySCF, 5 runs (21 atoms): 404 to 829 s each on 8 vCPUs (AMD EPYC).", "relaxation of the lowest candidates by B3LYP-D4 in C-PCM water, in PySCF, 4 runs (21 atoms): 272 to 505 s each on 8 vCPUs (AMD EPYC, Intel Xeon).", "vibrations by B3LYP-D4 in C-PCM water, in PySCF, 7 runs (21 atoms): 340 to 441 s each on 16 vCPUs (AMD EPYC, Intel Xeon).", "def2-TZVPD single points in PySCF, in four functionals in SMD water, and in ωB97M-V also in C-PCM and a vacuum, 13 runs (2 to 21 atoms): 9 to 593 s each on 4 vCPUs (AMD EPYC, Intel Xeon).", "search by a learned potential (OrbMol-v2) plus a model of solvation, 4 runs (2 to 10 atoms): 9 to 231 s each on 4 vCPUs (AMD EPYC).", "relaxation of the lowest candidates by B3LYP-D4 in C-PCM water, in PySCF, 5 runs (2 to 11 atoms): 16 to 324 s each on 4 vCPUs (AMD EPYC, Intel Xeon).", "vibrations by B3LYP-D4 in C-PCM water, in PySCF, 5 runs (2 to 11 atoms): 7 to 170 s each on 4 vCPUs (AMD EPYC)."]}